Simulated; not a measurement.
{"formula": "Ca3Pd2Au9", "space_group": "Immm", "property": "orbital make-up of the electronic states", "method": {"name": "r²SCAN, with Löwdin's projections of the states", "program": "our DFT code", "known_error": "In our tests on 61 crystals, our DFT code and VASP agreed within 0.05 eV on a centre and 1 point on a share nine times in ten, but another choice of orbitals often changes a share by 10 to 60% of itself, and typically moves a centre by 0.1 eV, or by 0.3 for an early metal's d and 0.7 for a metal's p."}, "notes": ["Our DFT code projects the states on free atoms' orbitals, made orthogonal by Löwdin's method, and our own script averages over energy, so counts and shares are approximate.", "A shell's centre is the mean energy of the middle 80% of its filled states, over all its element's atoms, and its marks are the means around their 10% and 90% points. Its count includes its share of the bonds, so a formally empty shell has one too.", "Energies are from the Fermi level, and states are counted down to −12 eV. A shell may have gaps between its marks, so its centre is a mean and needn't be a level. Weight in a distant band can pull a mark far out, and the centre too.", "Densities of states are of both spins, and are converged to about 5%, except beside narrow peaks and in dips. Those at the Fermi level are averaged over about 0.1 eV, so beside a steep edge they take in its tail.", "The empty d shell of Ca is projected on for the shares, and not for the counts.", "The d shell of Ca is wide enough to take in part of the neighbours' states, so its weight at the Fermi level can be too high.", "These states are calculated without spin–orbit coupling, which would split Au 5d."], "caution": "Some of these results are doubtful; see the notes after them.", "structure": {"cell": {"a": 4.502, "b": 10.178, "c": 12.473}, "sites": [["Ca", "2a", 0, 0, 0], ["Ca", "4i", 0, 0, 0.3023], ["Pd", "4h", 0, 0.1658, 0.5], ["Au", "2d", 0.5, 0, 0.5], ["Au", "8l", 0, 0.2756, 0.1238], ["Au", "8l", 0, 0.3689, 0.3405]], "relaxed_in": "r²SCAN", "starting_structure": "a calculated one from the Alexandria database"}, "values": {"filled_shells": {"Pd 4d": {"electrons_per_atom": 9.5, "centre_eV": -2.45, "lower_mark_eV": -5.0, "upper_mark_eV": -1.3}, "Au 5d": {"electrons_per_atom": 9.8, "centre_eV": -4.35, "lower_mark_eV": -5.8, "upper_mark_eV": -2.4}}, "states_at_the_fermi_level_per_eV_per_atom": 0.34, "mean_states_per_eV_per_atom_in_ranges_from_the_fermi_level": {"−1.5 to 0 eV": 0.43, "−0.3 to 0 eV": 0.29, "0 to 0.3 eV": 0.33, "0 to 1.5 eV": 0.35}, "shares_at_the_fermi_level_percent": {"Au 5d": 16, "Ca 3d": 16, "Pd 4d": 12, "the rest": 57}, "states_at_the_fermi_level_per_eV_per_atom_of_its_element": {"Ca 3d": 0.24, "Pd 4d": 0.27, "Au 5d": 0.084}}, "ground_state": {"method": "r²SCAN", "program": "our DFT code", "energy_above_hull_meV_per_atom": 26, "magnetic_order": "none"}, "notes_on_the_results": {"notes": ["Within 1.5 eV of the Fermi level the density of states, per eV and atom and averaged over about 0.1 eV, is highest (0.96) at −1.45 eV. Within 1.5 eV of the Fermi level it is lowest (0.25) at +0.50 eV.", "The rest of the states lies in shells that aren't named, such as most elements' outer s, or in no orbital, as between the atoms. At the Fermi level it is so large that the named shells are a poor description. Most metals' empty p shells aren't projected on, so their neighbours' counts and shares take in part of that weight."]}, "run_times": {"this_property": ["Our DFT code, r²SCAN single point with density of states, 2 runs (14 atoms, 9×9×9 k-mesh, 16×16×16 k-mesh for the density of states): 81 s to 3.2 min each on 16 vCPUs.", "Of these, the runs added for the analysis of the shells (methods run: r²SCAN) used 22 vCPU-minutes.", "Of these, the runs added for the analysis of the Fermi level (methods run: r²SCAN) used 51 vCPU-minutes.", "A calculation may also rest on runs that weren't added for it."]}}